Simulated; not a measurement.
{"formula": "Mg3ZnO4", "space_group": "P-43m", "property": "point defect", "of": {"defect": "interstitial Mg"}, "method": {"name": "r²SCAN supercell at one k-point, searched from several starting structures in PBEsol, corrected for its size, and set against HSE06's band edges", "program": "VASP 6.6.1, with our DFT code for the band edges and the permittivity, and pydefect 0.10.1 for the correction"}, "notes": ["Charges from +2 to 0 were calculated, in a supercell of 72 atoms whose images lie 10.2 Å apart. There, at one mean-value k-point, away from Γ, VASP relaxed six defect structures with PBEsol, and then, with r²SCAN, the best at each charge that the defect held. A relaxation stops, often at its first step in the second functional, once it is predicted to gain under 4 meV more in the first or 8 meV in the second, and that gain is counted. One that runs out of steps may have up to 50 meV left. The size correction (after Kumagai and Oba) uses a static permittivity of 6.3.", "The remaining notes are on the crystal's structure and ground state.", "The gap in r²SCAN is typically 20 to 30% too narrow, by our tests."], "caution": "Some of these results are doubtful; see the notes after them.", "structure": {"cell": {"a": 4.557}, "sites": [["Mg", "3c", 0, 0.5, 0.5], ["Zn", "1a", 0, 0, 0], ["O", "4e", 0.2518, 0.2518, 0.2518]], "relaxed_in": "r²SCAN", "starting_structure": "a calculated one from the Alexandria database"}, "values": {"host_band_gap_eV": 4.45, "stable_charges": [2, 1], "further_charges_may_be_stable": true, "transition_levels": [{"charges": "+2/+1", "above_valence_band_eV": null, "below_conduction_band_eV": null}], "formation_energy_with_fermi_level_at_valence_band_top_eV": {"+2": -2.24, "+1": null}, "formation_energy_with_fermi_level_in_mid_gap_eV": 2.21, "growth_for_these_energies": {"favours_the_defect": "most", "chemical_potentials_from_elements_at_0_K_eV": {"Mg": -2.67}, "in_equilibrium_with": ["the phases into which the crystal would decompose, in its place", "elemental Zn", "solid MgO from the Materials Project", "solid ZnO from the Materials Project"]}, "opposite_growth": {"chemical_potentials_from_elements_at_0_K_eV": {"Mg": -4.85}, "in_equilibrium_with": ["the phases into which the crystal would decompose, in its place", "O₂ gas at 1000 K and 1 bar", "solid MgO from the Materials Project"], "adds_to_formation_energy_eV": 2.17}, "unpaired_electrons": {"+2": 0, "+1": 1}}, "ground_state": {"method": "r²SCAN", "program": "our DFT code", "energy_above_hull_meV_per_atom": 107, "magnetic_order": "none"}, "notes_on_the_results": {"notes": ["Aligned by the mean electrostatic potential, HSE06's valence-band top lies 0.87 eV below r²SCAN's, and its conduction-band bottom 0.23 eV above r²SCAN's, whose gap is 3.36 eV with the supercell's settings. Unless it is said below, a deep level stays put while those edges move, so its depth changes by that edge's shift.", "It isn't known whether the defect can turn negative.", "At a charge of +2, it has 4 O at 1.90 Å. At a charge of +1 the defect has the localised electron. 34% of its orbital is on one Zn, with 45% in all on four O nearby. The Zn's 4 bonds to O, of 1.89 to 2.21 Å, lengthen by between 0.03 and 0.54 Å. The Zn moves 0.24 Å relative to those neighbours.", "These energies put the crystal 107 meV per atom above its competing phases of other formulas, so it is taken as level with them, which narrows the chemical potentials' range or fixes them. From its element at 0 K, whatever else that would form, it costs 2.67 eV less.", "The following capture's numbers are only for information, and aren't settled, since the energy of one of its two charges isn't. At a charge of +1 the defect can capture a hole from the valence-band top, which frees 3.33 eV. The atoms then move, by 3.8 amu^½ Å in mass-weighted distance, and give 1.43 eV to phonons, so the emission peaks at 1.90 eV. Of that relaxation, 0.30 eV is the correction for the cell's size, mostly for the ions' polarisation beyond it. The motion and its forces are only those within the cell. By the forces that set off that motion, the phonons' mean energy is 49 meV, and so the Huang–Rhys factor is 29. That makes the band 0.63 eV wide at half its height in the cold, and 0.73 eV at 300 K. The two states' parabolas cross 0.63 eV up, which is the classical barrier to capture without light. Any error in HSE06's gap passes into these energies.", "These further numbers aren't settled. A state at a charge of 0 isn't counted, since this method can't put a further, loosely held electron on the same footing as the trapped first one. If it is counted, then by r²SCAN's own states, at +2, +1 and 0, without the trapped one, (+1/0) lies 0.15 eV inside the conduction band. A carrier in a wide orbital is counted from its band edge there, and moves with it from r²SCAN to HSE06. The energy of so spread an electron depends on the cell. At its one k-point, the perfect crystal's lowest empty level lies 0.74 eV above the conduction-band bottom.", "At a charge of +1 the electron is loosely trapped. In our tests such ones came out up to 1.1 eV deeper than in HSE06, so that charge's energy and levels aren't settled. Whether a charge more negative than +1 is stable isn't known, since that turns on an energy that this method can't give.", "These numbers aren't settled, and are only for information. With the Fermi level at the valence-band top, the formation energy came out at 1.09 eV at a charge of +1 and 5.42 eV or less at 0. A bound isn't a run's energy, but that of the next charge with a weakly bound carrier added. A localised carrier's energy is from an orbital of the distorted cell without it, and moves with its band edge from r²SCAN to HSE06. Counted from the valence-band top, the runs put the level (+2/+1) at 3.33 eV.", "O₂ is taken as no richer than at 1000 K and 1 bar, and all else is at 0 K. With the Fermi level less than 1.12 eV above the valence-band top its energy is below zero, so it would form until it had pushed the Fermi level back. No growth is in equilibrium with so unstable a crystal. Its own atoms' chemical potentials are on average 0.11 eV higher than those that are used, and one element's may be many times that, which would shift the formation energies, but not the levels.", "The size correction reaches 1.6 eV, so the energy at a charge of +2 is less sure. Only its likeliest places were calculated, so a lower one may have been missed. Only the nearest neighbours are listed, so longer bonds may be left out. HSE06 often makes so wide a gap too narrow, by a few tenths of an eV or, in the widest, by over 2 eV, so levels may lie further from one edge or both than is given, and one just inside the true gap may be missed. The edges' error also passes into the formation energies of charged states, and of those with a shallow or localised carrier.", "The remaining notes are on the crystal's structure and ground state.", "Another structure of this formula, one from the Materials Project in space group Pm-3m, lies 85 meV per atom below the crystal."], "on_the_method": {"known_error": "This sort of defect wasn't checked systematically, but donors' levels deeper than 0.1 eV were 0.4 eV from measured ones on average, and anion vacancies' 0.6 eV; formation energies were 0.5 eV off for Schottky and Frenkel pairs, nearly all in halides, and a like calculation of neutral oxygen vacancies was 0.8 eV off."}}, "run_times": {"this_property": ["Our DFT code, r²SCAN single point (8 atoms, 5×5×5 k-mesh): 5 s on 4 vCPUs (AMD EPYC).", "Our DFT code, HSE06 single point with band energies (8 atoms, 54 k-points, bands at 1 k-point): 9 s on 16 vCPUs (AMD EPYC).", "Our DFT code, r²SCAN single point with band energies (8 atoms, 256 k-points, bands at 4 k-points): 7 s on 4 vCPUs (AMD EPYC).", "Our DFT code, r²SCAN DFPT Γ-point phonons, permittivity and Born charges with their ground state (8 atoms, 5×5×5 k-mesh, further k-points of its own for the field's response): 24 s on 4 vCPUs (AMD EPYC).", "pydefect, finite-size charge corrections, 9 runs: 2 to 4 s each on 4 vCPUs (AMD EPYC), summing to 26 s.", "Its runs, timed or not, include those on the perfect crystal, and any on an element, but not those behind its hull of competing phases."]}}